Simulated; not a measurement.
{"formula": "Cd2Ge2As3P", "space_group": "C2", "property": "point defect", "of": {"defect": "In on Cd's site"}, "method": {"name": "HSE06 supercell at one k-point, with the atoms held where r²SCAN+rVV10 left them after a search in PBEsol, and corrected for its size", "program": "VASP 6.6.1, with our DFT code for the band gap and the permittivities, and pydefect 0.10.1 for the correction", "known_error": "Twenty donors' levels were 0.13 eV from measured ones on average, but the eight deeper than 0.1 eV were 0.3 off and the worst 1.2."}, "notes": ["Only the nearest neighbours are listed, so longer bonds may be left out.", "A shallow level's depth isn't the hybrid's own, since the model takes its mass and permittivity from the study in r²SCAN."], "caution": "Some of these results are doubtful; see the notes after them.", "structure": {"cell": {"a": 12.538, "b": 5.921, "c": 5.879, "beta": 117.47}, "sites": [["Cd", "4c", 0.1205, 0, 0.8608], ["Ge", "4c", 0.1236, 0.5125, 0.3781], ["As", "2a", 0, 0.2878, 0], ["As", "4c", 0.2505, 0.2608, 0.7244], ["P", "2b", 0, 0.7225, 0.5]], "relaxed_in": "r²SCAN+rVV10", "starting_structure": "a calculated one from the Open Quantum Materials Database"}, "values": {"host_band_gap_eV": 0.82, "stable_charges": [1, 0], "transition_levels": [{"charges": "+1/0", "above_valence_band_eV": 0.82, "below_conduction_band_eV": 0.0, "kind": "shallow donor"}]}, "ground_state": {"method": "r²SCAN+rVV10", "program": "our DFT code", "energy_above_hull_meV_per_atom": 2, "magnetic_order": "none"}, "notes_on_the_results": {"notes": ["Charges from +1 to −3 were calculated, in a supercell of 48 atoms whose images lie 10.9 Å apart. There, at one mean-value k-point, away from Γ, VASP relaxed 20 defect structures with PBEsol, and then, with r²SCAN+rVV10, the best at each charge that the defect held. A relaxation stops, often at its first step in the second functional, once it is predicted to gain under 4 meV more in the first or 8 meV in the second, and that gain is counted. One that runs out of steps may have up to 50 meV left. The size correction (after Kumagai and Oba) uses a static permittivity of 13.7 to 14.2 by axis, from our DFT code's perturbation theory with r²SCAN. That functional gives this crystal a direct gap of only 0.45 eV, so the permittivity is a rough one, from a coarse k-mesh that avoids the points of high symmetry.", "VASP then ran HSE06 on two of the defect's structures and on the perfect cell, with the atoms held. Those are the states that were stable in r²SCAN or might become so, and the hybrid hasn't tested any other charge. The valence-band top is the perfect cell's highest level, moved by r²SCAN's step from its k-point to the true top, and the gap of 0.8 eV is HSE06's by our DFT code.", "As the Fermi level rises through the gap, the defect's charge goes from +1 to 0. (+1/0) is shallow: no deeper state of its electron was found, and a hydrogen-like model with a calculated band mass of 0.07 free-electron masses binds it by under 0.01 eV. No negative state was found to be stable in the gap.", "Counting from the valence-band top, the study from r²SCAN+rVV10's energies, in the same gap, has (+1/0) shallow, under 0.01 eV from the conduction-band bottom by a hydrogen-like model.", "At a charge of +1, it has 1 P at 2.57 Å and 3 As at 2.63 Å, where Cd had 1 P at 2.55 Å and 3 As at 2.63 Å.", "In HSE06 some of the charge is in a band at a charge of 0, so that state is left out.", "These further numbers aren't settled. A state at a charge of 0 isn't counted, since some of the charge is in a band. If it is counted, then by HSE06's own states, at +1 and 0, (+1/0) lies 0.85 eV inside the conduction band. The energy of so spread an electron depends on the cell. At its one k-point, the perfect crystal's lowest empty level lies 1.19 eV above the conduction-band bottom, and the electron gains up to 0.11 eV by exchange with itself.", "The remaining notes are on the crystal's structure and ground state.", "In r²SCAN+rVV10, a gap as narrow as this crystal's is often half the real one, or less."]}, "run_times": {"this_property": ["Our DFT code, r²SCAN single point, 2 runs (8 atoms): 12 s (48 k-points) and 16 s (200 k-points) on 4 vCPUs (Intel Xeon 6975P-C).", "Our DFT code, r²SCAN single point with band energies, 3 runs (8 atoms): from 11 s (135 k-points, bands at 5 k-points) to 31 s (135 k-points, bands at 172 k-points) on 4 vCPUs, summing to 60 s.", "Our DFT code, HSE06 single point with band energies (8 atoms, 75 k-points, bands at 2 k-points): 69 s on 16 vCPUs (AMD EPYC).", "Our DFT code, r²SCAN DFPT permittivity and Born charges with their ground state (8 atoms, 50 k-points): 1.9 min on 16 vCPUs (AMD EPYC).", "Our DFT code, r²SCAN DFPT Γ-point phonons with their ground state (8 atoms, 50 k-points): 13 min on 16 vCPUs (AMD EPYC).", "pydefect, finite-size charge corrections, 22 runs: 2 s each on 4 vCPUs, summing to 44 s.", "Its runs, timed or not, include those on the perfect crystal, and the semilocal search for the defect's structures."]}}